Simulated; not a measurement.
{"series": "TaCl5* → TaCl4* + Cl*, on the clean faces of conductors", "what_changes": "the face", "about": "These values are gathered from the members' own records, and the series may have further members that aren't given here. A pair of members is compared in the methods that have both. The methods disagree on it if two put it in opposite orders, each by more than any stated margin, and it's otherwise too close to tell if one is within that margin. Signs are counted likewise. A percentage is null where the mean size is within the margin. Agreement between methods doesn't show that they're right.", "quantities": [{"quantity": "the reaction's energy, in eV", "methods_and_checks": ["Plane-wave PAW DFT. rev-vdW-DF2 made the structures and vibrations, from starts that learned potentials proposed, and r²SCAN+rVV10, optB88-vdW and RPBE are single points on those structures. optB88-vdW is close kin to rev-vdW-DF2, so their agreement shows little, and RPBE has no dispersion, so it binds large fragments too weakly. A star marks what is adsorbed. Each fragment is alone in its cell on a clean face, where a film that grows is crowded and rough. Energies are electronic, with no zero-point energy unless they say so. Against 9 binding energies of H, O and small molecules on Ru, Rh and Ir, derived from measurements, the mean absolute error was 0.33 eV (29% of the mean size) in rev-vdW-DF2, 0.49 (43%) in r²SCAN+rVV10, 0.33 (29%) in optB88-vdW and 0.29 (25%) in RPBE. In rev-vdW-DF2, all of them were too strong. RPBE's error is mostly that of NH₃ and two alkanes, which it binds too weakly or not at all. In rev-vdW-DF2, 7 differences between them of over 0.2 eV (0.61 on average) were 25% off, and 100% had the right sign. So rev-vdW-DF2 missed our pass mark (0.2 eV and 25%, with differences under 50% off and 85% right in sign). Trends between faces are barely tested. No measured case had a halogen, a precursor or a large ligand, or was on Mo or a compound. In all 26 whole reactions that were checked against tabulated enthalpies (of metal halides, carbonyls and RuO₄), all four methods put the way from the gaseous precursor to the film too far uphill, by a mean 1.6 to 1.9 eV a molecule (47% to 57% of the mean size). Their spread doesn't show this error, and how it's shared among the steps is unknown."], "members": [{"member": "Al₃Ta(110)", "note": "TaCl4* had the program's warning on its electronic state: unconfirmed state.", "rev-vdW-DF2": -0.96, "r²SCAN+rVV10": -0.86, "optB88-vdW": -0.94, "RPBE": -0.95}, {"member": "TaSi₂(10-12)", "rev-vdW-DF2": -0.42, "r²SCAN+rVV10": -0.5, "optB88-vdW": -0.37, "RPBE": -0.42}, {"member": "ε-TaN(10-11)", "rev-vdW-DF2": -1.78, "r²SCAN+rVV10": -1.93, "optB88-vdW": -1.76, "RPBE": -1.73}], "agreement": {"margin": 0.05, "all methods but RPBE": {"on_each_member's_sign": {"agree": 3, "disagree": 0}, "on_each_pair's_order": {"agree": 3, "disagree": 0}}, "all methods": {"on_each_member's_sign": {"agree": 3, "disagree": 0}, "on_each_pair's_order": {"agree": 3, "disagree": 0}}, "r²SCAN+rVV10 against rev-vdW-DF2": {"on_each_member's_sign": {"agree": 3, "disagree": 0}, "on_each_pair's_order": {"agree": 3, "disagree": 0}, "mean_difference": -0.0433, "mean_absolute_difference_as_percent_of_the_mean_size": 10.4, "mean_absolute_difference_in_changes_between_members_as_percent_of_their_mean_size": 18.4}, "optB88-vdW against rev-vdW-DF2": {"on_each_member's_sign": {"agree": 3, "disagree": 0}, "on_each_pair's_order": {"agree": 3, "disagree": 0}, "mean_difference": 0.03, "mean_absolute_difference_as_percent_of_the_mean_size": 2.8, "mean_absolute_difference_in_changes_between_members_as_percent_of_their_mean_size": 2.2}, "RPBE against rev-vdW-DF2": {"on_each_member's_sign": {"agree": 3, "disagree": 0}, "on_each_pair's_order": {"agree": 3, "disagree": 0}, "mean_difference": 0.02, "mean_absolute_difference_as_percent_of_the_mean_size": 1.9, "mean_absolute_difference_in_changes_between_members_as_percent_of_their_mean_size": 3.7}}}, {"quantity": "the barrier, as the rise from the reactants to the highest of them, the top and the products, in eV", "methods_and_checks": ["Plane-wave PAW DFT. rev-vdW-DF2 made the structures and vibrations, from starts that learned potentials proposed, and r²SCAN+rVV10, optB88-vdW and RPBE are single points on those structures. optB88-vdW is close kin to rev-vdW-DF2, so their agreement shows little, and RPBE has no dispersion, so it binds large fragments too weakly. A star marks what is adsorbed. Each fragment is alone in its cell on a clean face, where a film that grows is crowded and rough. Energies are electronic, with no zero-point energy unless they say so. Against 15 barriers of small molecules on Ru, Rh, Ir and NiAl, derived from measurements (three are those of functionals that match molecular beams, one of them RPBE), the mean absolute error was 0.41 eV (46% of the mean size) in rev-vdW-DF2, 0.50 (55%) in r²SCAN+rVV10, 0.35 (39%) in optB88-vdW and 0.16 (18%) in RPBE. On average rev-vdW-DF2 put the 7 from the gas 0.56 eV (77%) too low, the 5 splittings on the surface 0.29 eV (31%) too low and the 3 recombinations 0.28 eV (22%) too high. In rev-vdW-DF2, 29 differences between them of over 0.2 eV (0.87 on average) were 58% off, and 86% had the right sign. So rev-vdW-DF2 missed our pass mark (0.2 eV and 25%, with differences under 50% off and 85% right in sign). RPBE met it. Trends between faces are barely tested. No measured case had a halogen, a precursor or a large ligand, or was on Mo or a silicide. In all 26 whole reactions that were checked against tabulated enthalpies (of metal halides, carbonyls and RuO₄), all four methods put the way from the gaseous precursor to the film too far uphill, by a mean 1.6 to 1.9 eV a molecule (47% to 57% of the mean size). Their spread doesn't show this error, and how it's shared among the steps is unknown."], "members": [{"member": "Al₃Ta(110)", "note": "TaCl4* had the program's warning on its electronic state: unconfirmed state. The top had the program's warning on its electronic state: unconfirmed state.", "rev-vdW-DF2": 0.28, "r²SCAN+rVV10": 0.36, "optB88-vdW": 0.3, "RPBE": 0.31}, {"member": "TaSi₂(10-12)", "rev-vdW-DF2": 0.28, "r²SCAN+rVV10": 0.27, "optB88-vdW": 0.27, "RPBE": 0.24}, {"member": "ε-TaN(10-11)", "note": "On PET-MAD the molecule broke as it landed in 96 of 112 tries, so it probably also has a faster way to split than this one.", "rev-vdW-DF2": 0.03, "r²SCAN+rVV10": 0.02, "optB88-vdW": 0.01, "RPBE": 0.0}], "agreement": {"margin": 0.05, "all methods but RPBE": {"on_each_member's_sign": {"agree": 2, "disagree": 0, "too_close_to_tell": 1}, "on_each_pair's_order": {"agree": 2, "disagree": 0, "too_close_to_tell": 1}}, "all methods": {"on_each_member's_sign": {"agree": 2, "disagree": 0, "too_close_to_tell": 1}, "on_each_pair's_order": {"agree": 2, "disagree": 0, "too_close_to_tell": 1}}, "r²SCAN+rVV10 against rev-vdW-DF2": {"on_each_member's_sign": {"agree": 2, "disagree": 0, "too_close_to_tell": 1}, "on_each_pair's_order": {"agree": 2, "disagree": 0, "too_close_to_tell": 1}, "mean_difference": 0.02, "mean_absolute_difference_as_percent_of_the_mean_size": 16.9, "mean_absolute_difference_in_changes_between_members_as_percent_of_their_mean_size": 36.0}, "optB88-vdW against rev-vdW-DF2": {"on_each_member's_sign": {"agree": 2, "disagree": 0, "too_close_to_tell": 1}, "on_each_pair's_order": {"agree": 2, "disagree": 0, "too_close_to_tell": 1}, "mean_difference": -0.00333, "mean_absolute_difference_as_percent_of_the_mean_size": 8.5, "mean_absolute_difference_in_changes_between_members_as_percent_of_their_mean_size": 16.0}, "RPBE against rev-vdW-DF2": {"on_each_member's_sign": {"agree": 2, "disagree": 0, "too_close_to_tell": 1}, "on_each_pair's_order": {"agree": 2, "disagree": 0, "too_close_to_tell": 1}, "mean_difference": -0.0133, "mean_absolute_difference_as_percent_of_the_mean_size": 16.9, "mean_absolute_difference_in_changes_between_members_as_percent_of_their_mean_size": 28.0}}}]}